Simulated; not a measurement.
{"formula": "Rb2PuCl5", "space_group": "Pnma", "property": "surface energy and band edges", "of": {"face": "(1 1 0)", "termination": "Cl, with Cl at 0.58 Å beneath it as cut"}, "method": {"name": "r²SCAN+rVV10 on a slab", "program": "dft", "known_error": "Magnets with a gap are untested, and on ten faces of other crystals ionisation energies were on average 0.8 eV too low in r²SCAN and 0.4 eV off in HSE06, and up to 1.7 and 1.1 too low."}, "notes": ["The slab was started in the crystal's magnetic order, and no other was tried at the face.", "Its f electrons can settle in other orbitals than the crystal's, which isn't checked directly. In our tests that moved a metal's surface energy by about 0.1 J/m², and made an oxide's far too high.", "The band edges are the crystal's own, and leave out the face's states in the gap.", "The moments are sizes, for each element's outermost atoms, however deep those lie. Each is within a sphere whose radius is about 0.4 of its atom's shortest bond, so a change in that bond at the face changes the value by that alone.", "The cut isn't flat, but goes round some atoms.", "The cut breaks 14.3 Rb–Cl (3.23 to 3.78 Å) and 3.2 Pu–Cl (2.87 Å) bonds per nm², for the two new faces together.", "The slab's atoms weren't shaken in DFT, so any distortion that orders the orbitals at the face may have been missed. In our tests with a U on six faces whose ions have a choice of orbitals, shaking lowered two surface energies, by 12 and 23%.", "The slab is bare and stoichiometric. A learned potential (PET-OMat) chose its cut and starting positions, from which r²SCAN+rVV10 relaxed it, with its middle held. A reconstruction may have been missed.", "The remaining notes are on the crystal's structure and ground state.", "A partly filled 5f shell has several states in r²SCAN, and a calculation can end in one that is up to 0.1 eV per atom above the lowest, with another gap and another ranking of the magnetic orders.", "r²SCAN puts the filled 5f levels of plutonium too high and the empty ones too low, so the real gap may be much wider than r²SCAN's, as it was by 1.5 to 2 eV in our tests of three dioxides.", "With spin–orbit coupling a gap in r²SCAN+rVV10 is usually too narrow, so it needn't be nearer the real one than the gap without.", "r²SCAN+rVV10 can choose the wrong magnetic order, or give one to a crystal that really has none."], "caution": "Some of these results are doubtful; see the notes after them.", "values": {"surface_energy_J_per_m2": 0.31, "ionisation_energy_eV": 5.58, "electron_affinity_eV": 4.62, "gap_at_face_eV": 0.57, "filled_surface_states_above_valence_top_eV": 0.39, "tensile_surface_stress_averaged_over_directions_N_per_m": 0.4, "outer_atoms_move_out_from_slab_middle_A": {"Cl": -0.39}, "moment_within_spheres_of_topmost_atoms_μB": {"Pu": 4.68}, "their_moment_within_spheres_in_the_crystal_μB": {"Pu": 4.72}}, "structure": {"cell": {"a": 12.874, "b": 8.959, "c": 8.035}, "sites": [["Rb", "8d", 0.169, 0.0078, 0.0642], ["Pu", "4c", 0.0035, 0.25, 0.5656], ["Cl", "4c", 0.009, 0.25, 0.9133], ["Cl", "4c", 0.1831, 0.25, 0.3848], ["Cl", "4c", 0.2982, 0.25, 0.8478], ["Cl", "8d", 0.0715, 0.5405, 0.6686]], "relaxed_in": "r²SCAN+rVV10", "starting_structure": "a calculated one from the Materials Project", "slab": {"atoms": 96, "thickness_A": 22.1, "surface_cell": {"a": 8.03, "b": 15.68, "gamma": 90.0}}}, "ground_state": {"method": "r²SCAN+rVV10", "program": "dft", "energy_above_hull_meV_per_atom": 0, "magnetic_order": "ferromagnetic", "kind_of_order_is_decided_in_this_method": false}, "notes_on_the_results": {"notes": ["Relaxing moves Cl atoms by up to 2.1 Å, so the values are of a face that has rearranged, and may no longer end as it was cut.", "A calculation of the band edges in HSE06 failed.", "The values leave out spin–orbit coupling, which takes the crystal's gap from 0.96 to 0.78 eV, and can move both band edges.", "Another cut of this face, which the learned potential puts about as low or lower, wasn't calculated to the end or failed a check.", "The remaining notes are on the crystal's structure and ground state.", "The ground state's moments on plutonium are the spins alone, without the orbital moments that spin–orbit coupling brings. The real moments on plutonium, and their order, may be quite different, or they may vanish.", "The magnetic order is undecided, since the lowest states are too close to rank with confidence.", "The ground state's band edges weren't searched for again with spin–orbit coupling, so its gap with that may be too wide."]}, "run_times": {"this_property": ["The learned potential PET-OMat, first guess at the structure, which DFT may not use (32 atoms): 11 s on 4 vCPUs (AMD EPYC).", "The learned potential PET-OMat, screening and relaxations of candidate slabs, 4 runs (at most 96 atoms): from 66 s (1 face) to 8.2 min (13 faces) on 16 vCPUs (AMD EPYC), summing to 13 min.", "r²SCAN+rVV10 relaxation in a fixed cell, 6 runs (spin-polarised, cell with vacuum): from 6.0 min (32 atoms, 9 k-points, 4 steps) to 1.9 h (64 atoms, 6 k-points, 12 steps) on 16 vCPUs (AMD EPYC), summing to 4.4 h.", "r²SCAN+rVV10 relaxation in a fixed cell (96 atoms, 6 k-points, spin-polarised, cell with vacuum, 3 steps): 32 min on 32 vCPUs (Intel Xeon).", "r²SCAN+rVV10 single point, with its SCF unconverged, 2 runs (64 atoms, 8 k-points, spin-polarised, cell with vacuum): 48 to 56 min each on 16 vCPUs.", "r²SCAN+rVV10 single point, 4 runs (spin-polarised, cell with vacuum): from 25 min (96 atoms, 12 k-points) to 82 min (64 atoms, 8 k-points) on 32 vCPUs, summing to 3.5 h.", "r²SCAN+rVV10 single point, 9 runs (spin-polarised): from 90 s (32 atoms, 48 k-points) to 21 min (64 atoms, 16 k-points, cell with vacuum) on 16 vCPUs, summing to 68 min.", "r²SCAN+rVV10 single point with band energies, 2 runs (96 atoms, spin-polarised, cell with vacuum): 33 min (12 k-points, bands at 14 k-points) and 37 min (8 k-points, bands at 17 k-points) on 32 vCPUs (Intel Xeon).", "r²SCAN+rVV10 single point with band energies, 3 runs (spin-polarised): from 75 s (32 atoms, 8 k-points, bands at 1 k-point) to 33 min (64 atoms, 16 k-points, bands at 16 k-points, cell with vacuum) on 16 vCPUs, summing to 37 min.", "HSE06 single point with band energies, 2 runs (32 atoms, 8 k-points, bands at 1 k-point, spin-polarised): 8.3 to 11 min each on 32 vCPUs (AMD EPYC).", "PBEsol+U single point, 2 runs (32 atoms, 4 k-points, spin-polarised): 26 to 51 s each on 4 vCPUs (AMD EPYC).", "PBEsol+U search for the lowest filling of the orbitals (32 atoms, 4 k-points, spin-polarised, light settings): 3.7 min on 4 vCPUs (AMD EPYC).", "HSE06 single point, with its SCF unconverged, 2 runs (64 atoms, 4 k-points, spin-polarised, cell with vacuum): 13 to 27 min each on 32 vCPUs.", "HSE06 single point, out of memory (64 atoms, 4 k-points, spin-polarised, cell with vacuum): 24 s on 32 vCPUs (Intel Xeon).", "HSE06 single point, unfinished (64 atoms, 4 k-points, spin-polarised, cell with vacuum): 5.0 h on 32 vCPUs (AMD EPYC).", "HSE06 single point (32 atoms, 4 k-points, spin-polarised, cell with vacuum): 54 min on 16 vCPUs (AMD EPYC).", "Together these used 504 vCPU-hours.", "These runs were for 4 cuts of its faces together."]}}